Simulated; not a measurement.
{"formula": "Sr2AgAl4Ge3", "space_group": "P-4m2", "property": "orbital make-up of the electronic states", "method": {"name": "r²SCAN, with Löwdin's projections of the states", "program": "our DFT code", "known_error": "In our tests on 61 crystals, our DFT code and VASP agreed within 0.05 eV on a centre and 1 point on a share nine times in ten, but another choice of orbitals often changes a share by 10 to 60% of itself, and typically moves a centre by 0.1 eV, or by 0.3 for an early metal's d and 0.7 for a metal's p."}, "notes": ["Our DFT code projects the states on free atoms' orbitals, made orthogonal by Löwdin's method, and our own script averages over energy, so counts and shares are approximate.", "A shell's centre is the mean energy of the middle 80% of its filled states, over all its element's atoms, and its marks are the means around their 10% and 90% points. Its count includes its share of the bonds, so a formally empty shell has one too.", "Energies are from the Fermi level, and states are counted down to −12 eV, or −17 for Al 3p, Ge 4s and Ge 4p. A shell may have gaps between its marks, so its centre is a mean and needn't be a level. Weight in a distant band can pull a mark far out, and the centre too.", "Densities of states are of both spins, and are converged to about 5%, except beside narrow peaks and in dips. Those at the Fermi level are averaged over about 0.1 eV, so beside a steep edge they take in its tail.", "The rest of the states lies in shells that aren't named, such as most elements' outer s, or in no orbital, as between the atoms. Most metals' empty p shells aren't projected on, so their neighbours' counts and shares take in part of that weight.", "The empty d shell of Sr is projected on for the shares, and not for the counts.", "The d shell of Sr is wide enough to take in part of the neighbours' states, so its weight at the Fermi level can be too high."], "structure": {"cell": {"a": 4.557, "c": 10.418}, "sites": [["Sr", "2g", 0, 0.5, 0.2432], ["Ag", "1a", 0, 0, 0], ["Al", "1c", 0.5, 0.5, 0.5], ["Al", "1d", 0, 0, 0.5], ["Al", "2g", 0, 0.5, 0.8757], ["Ge", "1b", 0.5, 0.5, 0], ["Ge", "2g", 0, 0.5, 0.6266]], "relaxed_in": "r²SCAN", "starting_structure": "a calculated one from the Alexandria database"}, "values": {"filled_shells": {"Ag 4d": {"electrons_per_atom": 9.8, "centre_eV": -5.78, "lower_mark_eV": -6.5, "upper_mark_eV": -4.8}, "Al 3p": {"electrons_per_atom": 2.2, "centre_eV": -4.08, "lower_mark_eV": -10.1, "upper_mark_eV": -0.8}, "Ge 4s": {"electrons_per_atom": 1.4, "centre_eV": -9.26, "lower_mark_eV": -11.0, "upper_mark_eV": -3.5}, "Ge 4p": {"electrons_per_atom": 3.2, "centre_eV": -3.8, "lower_mark_eV": -6.7, "upper_mark_eV": -1.6}}, "states_at_the_fermi_level_per_eV_per_atom": 0.28, "mean_states_per_eV_per_atom_in_ranges_from_the_fermi_level": {"−1.5 to 0 eV": 0.28, "−0.3 to 0 eV": 0.22, "0 to 0.3 eV": 0.32, "0 to 1.5 eV": 0.45}, "shares_at_the_fermi_level_percent": {"Al 3p": 33, "Sr 4d": 21, "Ge 4p": 12, "Ge 4s": 8, "Ag 4d": 1, "the rest": 26}, "states_at_the_fermi_level_per_eV_per_atom_of_its_element": {"Sr 4d": 0.29, "Ag 4d": 0.04, "Al 3p": 0.23, "Ge 4s": 0.073, "Ge 4p": 0.12}}, "ground_state": {"method": "r²SCAN", "program": "our DFT code", "energy_above_hull_meV_per_atom": 122, "magnetic_order": "none"}, "notes_on_the_results": {"notes": ["Within 1.5 eV of the Fermi level the density of states, per eV and atom and averaged over about 0.1 eV, is highest (0.58) at the upper end of that range. Within 1.5 eV of the Fermi level it is lowest (0.21) at the lower end of that range."]}, "run_times": {"this_property": ["Our DFT code, r²SCAN single point with density of states, 2 runs (10 atoms, 256 k-points, 1,575-point k-mesh for the density of states): 49 to 59 s each on 16 vCPUs (Intel Xeon).", "Of these, the runs added for the analysis of the shells (methods run: r²SCAN) used 13 vCPU-minutes.", "Of these, the runs added for the analysis of the Fermi level (methods run: r²SCAN) used 16 vCPU-minutes.", "A calculation may also rest on runs that weren't added for it."]}}